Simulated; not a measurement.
{"formula": "PbTiO3", "space_group": "P2_1/m", "property": "relaxed structure and formation energy", "method": {"name": "r²SCAN+rVV10", "program": "dft", "known_error": "On layered crystals in our tests, it missed measured formation enthalpies by 0.08 eV per atom and volumes by 1.9% on average. Its competing phases and elements may have used any of our builds. Put on one zero, their energies agreed within 0.13 meV per atom in nine of ten, but about one magnetic run in fifty ended in another state."}, "notes": ["A learned potential took the relaxation's first steps, and DFT finished it. No distortion of lower symmetry was looked for, except any that an order of spins or orbitals brings, so the crystal may be unstable against one.", "The values with spin–orbit coupling rest on a further run, with no atom moved. All the others leave it out. In our tests on four compounds of Pb, formation energies lay 0.12 eV per atom below measured enthalpies on average without the coupling, and 0.03 below with it.", "The hull is built from a list of measured and predicted phases of these elements, in the same method. Most of those were relaxed by a learned potential and then loosely by DFT, which in a few left the potential's cell as it was.", "In our tests the cohesive energies of 22 transition metals missed by 0.4 eV per atom on average, and a compound carries its elements' errors in proportion.", "Without spin–orbit coupling, which lowers free atoms of Tl, Pb, Bi and Po, the cohesive energy is too high.", "A label such as O1 counts that element's sites, in the structure's order.", "The formation energy is relative to fcc Pb, ω-Ti (lower in r²SCAN+rVV10 than its usual form) and O₂ molecules.", "The gap in r²SCAN+rVV10 is typically 20 to 30% too narrow, by our tests."], "values": {"formation_energy_eV_per_atom": -2.506, "energy_above_hull_meV_per_atom": 96, "cohesive_energy_eV_per_atom": 5.82, "band_gap_eV": 2.79, "gap_is_direct": false, "least_direct_gap_eV": 3.06, "density_g_per_cm3": 7.24, "volume_Å3_per_atom": 13.9, "magnetic_order": "none", "formation_energy_with_spin_orbit_eV_per_atom": -2.45, "band_gap_with_spin_orbit_eV": 2.71, "least_direct_gap_with_spin_orbit_eV": 3.04, "dimensions_of_bonding": 2, "is_polar": false, "nearest_neighbours_Å": {"Ti–O": 1.84, "Pb–O": 2.25}, "neighbours": {"Pb": "5 O (1 at 2.25, 2 at 2.41 and 2 at 2.58 Å)", "Ti": "6 O (4 at 1.84 to 1.94 and 2 at 2.27 Å) [TiO₆ octahedron, uneven bonds, angles 76 to 113°]", "O1": "2 Ti at 1.89 and 1.94 Å (157° apart) and 1 Pb at 2.25 Å", "O2": "2 Ti at 1.84 and 2.27 Å and 2 Pb at 2.41 and 2.58 Å"}, "shortest_distances_of_other_pairs_Å": {"Ti–Ti": 3.04, "Pb–Ti": 3.19, "Pb–Pb": 3.54}, "lowest_mixture_of_other_formulas": [{"formula": "PbTi3O7", "space_group": "P2_1/m", "share_of_atoms": 0.7, "formation_energy_eV_per_atom": -3.03, "structure_is_from": "the Materials Project"}, {"formula": "Pb15TiO17", "space_group": "Pmm2", "share_of_atoms": 0.3, "formation_energy_eV_per_atom": -1.468, "structure_is_from": "the Materials Project"}], "energy_above_that_mixture_meV_per_atom": 55}, "measured": ["Measured on PbTiO3 (P4mm): density 7.9 g/cm³ (single crystal).", "Measured on PbTiO3 (distorted CaTiO3 type, P4mm): formation enthalpy -286.5 kcal/mol (298 K).", "Measured on PbTiO3 (P4mm): formation enthalpy -1194 kJ/mol (298 K, Kubaschewski's thermochemical tables).", "Measured on PbTiO3 (P4mm): formation enthalpy -1195 kJ/mol, or -2.4765 eV/atom (298 K).", "Measured on TiPbO3 (P4mm): volume 12.62 Å³/atom (298 K, diffraction).", "Measured on TiPbO3 (P4mm): volume 12.66 Å³/atom (90 K, diffraction)."], "structure": {"cell": {"a": 3.758, "b": 5.874, "c": 6.321, "beta": 95.09}, "sites": [["Pb", "2e", 0.0807, 0.25, 0.356], ["Ti", "2e", 0.5022, 0.25, 0.9393], ["O", "2e", 0.0045, 0.25, 0.999], ["O", "4f", 0.469, 0.5114, 0.7778]], "relaxed_in": "r²SCAN+rVV10", "before_relaxation": {"source": "a calculated one from the Alexandria database", "space_group": "P2_1/m", "cell": {"a": 3.783, "b": 5.959, "c": 7.031, "beta": 104.46}, "sites": [["Pb", "2e", 0.1569, 0.25, 0.3327], ["Ti", "2e", 0.4722, 0.25, 0.938], ["O", "2e", 0.0001, 0.25, 0.9993], ["O", "4f", 0.4014, 0.5077, 0.7871]]}}, "notes_on_the_results": {"notes": ["Through its 5 O, Pb shares faces with 2 Ti, edges with 2 Pb, and corners with 4 Ti. Through its 6 O, Ti shares faces with 2 Pb, edges with 2 Ti, and corners with 4 Pb and 2 Ti (Ti–O–Ti 157°).", "The strongest bonds, judged by their lengths, form layers, and the shortest contact between those is Pb–O at 3.30 Å.", "The crystal lies 96 meV per atom above another structure of this formula, a measured one (COD 2107521) in space group P4mm. That structure has a formation energy of −2.602 eV per atom and 12.7 Å³ per atom, and is listed with 5 atoms in its primitive cell. On its own mesh of k-points, that structure's gap is 2.2 eV in r²SCAN+rVV10.", "No moments survive from a start with parallel spins.", "The band gap is indirect, from the zone-boundary point k = (0.5, 0.5, 0) to a point near k = (0.24, 0, −0.24). The least direct gap lies at the zone-boundary point k = (0.5, 0, −0.5). Here k is in the reciprocal axes of the conventional cell."]}, "run_times": {"relaxation_and_ground_state": ["The learned potential PET-MAD, first guess at the structure, which DFT may not use (10 atoms): 17 s on 4 vCPUs (AMD EPYC).", "r²SCAN+rVV10 single point, 2 runs (10 atoms): 5 s (48 k-points) and 11 s (60 k-points, spin-polarised) on 4 vCPUs (AMD EPYC).", "r²SCAN+rVV10 relaxation, 2 runs (10 atoms, 60 k-points): 8 s (2 steps) and 17 s (11 steps) on 4 vCPUs.", "r²SCAN+rVV10 relaxation (10 atoms, 300 k-points, 2 steps): 7 s on 16 vCPUs (AMD EPYC).", "r²SCAN+rVV10 single point with band energies (10 atoms, 60 k-points, bands at 157 k-points): 6 s on 16 vCPUs (AMD EPYC).", "r²SCAN+rVV10 single point with band energies, 2 runs (10 atoms, 60 k-points): 8 s (bands at 37 k-points) and 10 s (bands at 68 k-points) on 4 vCPUs (AMD EPYC).", "r²SCAN+rVV10+SOC single point with band energies (10 atoms, 48 k-points, bands at 16 k-points): 8 s on 16 vCPUs (AMD EPYC).", "Together these used 11 vCPU-minutes."]}}